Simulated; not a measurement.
{"step": "H in the O vacancy + H on a nearby anion → the vacancy + H₂, in a cell of charge +2", "site": "a vacancy of O", "place": "0.4 Å into the amorphous Al₂O₃ from interface 2, amorphous InGaZn₄O₇ over amorphous Al₂O₃", "stack": "amorphous Al₂O₃ on amorphous InGaZn₄O₇", "series": ["the reactions of one O vacancy (at O109, a vacancy of O) in a stack of amorphous Al₂O₃ on amorphous InGaZn₄O₇, by the reagent", "the step H in the O vacancy + H on a nearby anion → the vacancy + H₂, in a cell of charge +2, at the O vacancy of amorphous Al₂O₃ in a stack of amorphous Al₂O₃ on amorphous InGaZn₄O₇, by its depth at interface 2, amorphous InGaZn₄O₇ over amorphous Al₂O₃"], "model": "The clean cell has 273 atoms and is 11.0 × 11.0 Å in the plane. It repeats 14 Å of amorphous InGaZn₄O₇ and 11 Å of amorphous Al₂O₃, with no vacuum. The periodic stack has 14 Å of amorphous InGaZn₄O₇ and 11 Å of amorphous Al₂O₃, with two abrupt interfaces and no hydrogen. Both glasses were melted and quenched together, with walls to keep their cations from mixing, on the learned potential NEP89, and then annealed on the learned potential PET-MAD, while a restraint kept the layers from polarising along the normal. This one was chosen from 10 that r²SCAN relaxed, by their energies, gaps, built-in fields and odd coordinations. r²SCAN aged it by keeping whichever of 490 local disturbances lowered it, and relaxed its atoms and its period at a fixed area. The disorder of so small a cell leaves a built-in field of about 0.6 V/nm in the amorphous Al₂O₃, in r²SCAN. It is one model of many possible local structures.", "method": "Plane-wave PAW DFT in our DFT code, with waves that fade out about a cutoff of 510 eV and end at 561, the one k-point (¼, ¼, ¼) and 0.01 eV of Gaussian smearing. A model of springs sketched routes for this step, with its possible partners and the sides from which they meet. A learned potential followed those, and proposed 4 routes. The meta-GGA r²SCAN took a single point at each one's top, and relaxed the ends of each, with all atoms free in a fixed lattice. It ran a climbing-image nudged elastic band of five inner images on 2 of them, and the one with about the lowest top is given, with a preference for the named bonds and for low ends. The screened hybrid HSE06 then relaxed that route's ends and band again. The values in the double range-separated hybrid HISS are single points on HSE06's structures. A charge's periodic images are removed by this study's own solution of Komsa and Pasquarello's model for layered dielectrics. A band edge is the bulk's in the same functional, lined up by the potential in its layer. Every functional's start, top and end were solved with a search for lower electronic states. This is one step at one site of one model, and another mechanism can be lower. The energies have no vibrations, tunnelling or temperature.", "known_errors": "Against 10 measured activation energies of H₂'s reaction with dangling bonds and of the H's loss, with zero-point terms, HSE06 was 0.35 eV off on average (16% of their size). That missed our marks, but beat predicting no change between like cases. The others' mean misses were: HISS 0.36 eV (17%), r²SCAN 0.39 eV (18%). At the Si and Ge of a channel, its barriers counted from H₂ in the gas were on average 0.33 eV too low (21%), and its energies to free an H atom 0.48 eV too high (18%). Some of the measured barriers count from H₂ dissolved in the oxide, which could move that first error by 0.1 eV (6%) either way. Those are all in Si, SiGe, SiC or SiO₂, and no other material's, passivant's or step's energy was checked. In 162 cases drawn at random, a wider search from another seed found a top over 0.1 eV lower in r²SCAN for 11, by up to 1.05 eV (65% of its barrier). In 124 cases, VASP's r²SCAN barrier on the same structures differed by 0.01 eV on average (0.9%).", "notes": ["In HSE06 the path passes a well of at least 0.22 eV, so it is more than one step, and only one of its tops was climbed.", "In r²SCAN the program warned that an end may lie above its minimum, which would make the barrier from it too low.", "In r²SCAN the path from the end has to climb at least 0.26 eV out of a well past the top, which is more than its barrier. So no rate is given that way.", "In r²SCAN the path passes a well of at least 0.26 eV, so it is more than one step, and only one of its tops was climbed.", "The two paths differ in whether Zn42–O224 and Zn64–O90 change, so some of the functionals' spread may come from that."], "conventions": "The reaction energy is the end's less the start's. Each is this route's own local minimum, with the reactants or the products side by side, and their lowest form can lie well under it. Atoms keep their numbers in the clean stack, but for added ones and the site's own H, which follow those, and z runs across the layers. Each near atom is given in one periodic image, so a bond may cross the cell's edge. An IAO charge is an atom's charge in our DFT code's intrinsic atomic orbitals. This thin cell's gap is wider than the bulk's, so it can hold a carrier on atoms that it would leave in a thick layer.", "bonds_in_HSE06": {"broken": ["Zn39–O75", "Zn42–O224", "O117–H275", "Al165–O201", "Al169–H274"], "formed": ["Ga6–O75", "Zn39–O117", "Zn64–O90", "Al169–O266", "H274–H275"]}, "barrier_eV": {"HSE06": 0.88, "HISS": 0.95, "r²SCAN": 0.83}, "reverse_barrier_eV": {"HSE06": 0.12, "HISS": 0.22, "r²SCAN": 0.08}, "reaction_energy_eV": {"HSE06": 0.76, "HISS": 0.73, "r²SCAN": 0.75}, "agreement_of_the_functionals": {"spread_of_the_barrier": "0.12 eV, or 14% of HSE06's barrier", "all_give_the_reaction_energy_one_sign": true}, "paths": {"HSE06": {"distance_along_it_angstrom": [0.0, 0.96, 1.76, 2.91, 3.88, 4.6, 5.05], "uncorrected_energy_eV": [0.0, 0.26, 0.04, 0.21, 0.79, 0.72, 0.72], "lengths_angstrom": {"Ga6–O75": [2.65, 2.65, 2.6, 2.04, 2.01, 2.01, 2.02], "In20–H274": [2.01, 1.81, 1.77, 1.76, 1.99, 2.28, 2.3], "Zn39–O75": [2.02, 2.02, 2.04, 2.77, 3.01, 3.01, 2.99], "Zn39–O117": [2.4, 2.4, 2.45, 2.2, 2.01, 1.95, 1.95], "Zn42–O224": [2.26, 2.26, 2.38, 2.79, 2.85, 2.8, 2.68], "Zn64–O90": [2.6, 2.56, 2.41, 2.26, 2.25, 2.27, 2.29], "O117–H275": [0.98, 0.98, 0.98, 0.97, 1.45, 1.98, 1.98], "Al165–O201": [2.0, 2.08, 2.5, 2.33, 2.32, 2.35, 2.36], "Al169–O266": [3.24, 2.36, 1.93, 1.94, 1.93, 1.92, 1.92], "Al169–H274": [1.73, 2.58, 3.1, 3.01, 2.84, 2.79, 2.81], "Al189–H274": [2.72, 2.63, 2.53, 2.79, 2.81, 2.8, 2.79], "H274–H275": [2.02, 2.13, 2.21, 1.71, 0.86, 0.77, 0.76]}}, "r²SCAN": {"distance_along_it_angstrom": [0.0, 0.82, 1.57, 2.32, 3.19, 3.96, 4.86], "uncorrected_energy_eV": [0.0, 0.31, 0.06, 0.16, 0.28, 0.75, 0.71], "lengths_angstrom": {"Ga6–O75": [2.65, 2.65, 2.66, 2.25, 2.04, 2.02, 2.04], "In20–H274": [2.01, 1.85, 1.78, 1.77, 1.78, 2.0, 2.29], "Zn39–O75": [2.02, 2.02, 2.02, 2.32, 2.79, 2.98, 2.94], "Zn39–O117": [2.39, 2.4, 2.4, 2.38, 2.18, 2.0, 1.95], "O117–H275": [0.99, 0.99, 0.99, 0.98, 0.98, 1.47, 1.97], "Al165–O201": [2.0, 2.07, 2.41, 2.44, 2.33, 2.34, 2.36], "Al169–O266": [3.23, 2.55, 1.95, 1.94, 1.95, 1.94, 1.93], "Al169–H274": [1.73, 2.41, 3.07, 3.07, 2.98, 2.83, 2.8], "Al189–H274": [2.72, 2.59, 2.46, 2.58, 2.83, 2.8, 2.78], "H274–H275": [2.03, 2.15, 2.19, 2.09, 1.54, 0.85, 0.77]}}}, "hydrogen's_vibrations_in_r²SCAN": {"moving_atoms_with_all_others_held": ["H274", "H275"], "harmonic_modes_per_cm": {"start": [773, 940, 1037, 1090, 1425, 3076], "top": ["103i", 427, 967, 1147, 1337, 2680], "end": [304, 426, 642, 685, 927, 3981]}, "zero_point_energy_to_add_eV": {"barrier": {"H": -0.11, "D": -0.078}, "reverse_barrier": {"H": -0.025, "D": -0.018}, "reaction_energy": {"H": -0.085, "D": -0.06}}}, "rates": {"about": "Estimates as (kT/h) exp(−barrier/kT), with any zero-point term above, and with no entropy or tunnelling. They are for atoms that already lie as at that end, so the supply of a reactant isn't in them. A barrier under 0.15 eV has none, nor has a path with no top between its ends, or an end that is held or that lies over a dip. The isotope ratio is from the harmonic partition functions of the modes above. An error of 0.1 eV is a factor of 18 at 125 °C, and of 6 at 400 °C.", "forward at 125 °C": {"log10_per_second": {"HSE06": 3.2, "HISS": 2.3, "r²SCAN": 3.8}, "spread_in_decades": 1.5, "rate_over_that_with_D_for_every_moving_H": 2.5}, "forward at 400 °C": {"log10_per_second": {"HSE06": 7.4, "HISS": 6.9, "r²SCAN": 7.8}, "spread_in_decades": 0.9, "rate_over_that_with_D_for_every_moving_H": 1.8}, "reverse at 125 °C": {"log10_per_second": {"HISS": 10.5}, "rate_over_that_with_D_for_every_moving_H": 1.8}, "reverse at 400 °C": {"log10_per_second": {"HISS": 11.7}, "rate_over_that_with_D_for_every_moving_H": 1.7}}, "electrons_in_HSE06": {"gap of amorphous InGaZn₄O₇, eV": 2.47, "start": {"iao_charges": {"H274": -0.25, "H275": 0.37, "Al189": 1.23, "Al169": 1.28, "In20": 1.19, "O117": -0.84}}, "top": {"iao_charges": {"H274": -0.12, "H275": 0.19, "Al189": 1.21, "Al169": 1.4, "In20": 1.21, "O117": -0.98}}, "end": {"iao_charges": {"H274": 0.01, "H275": 0.07, "Al189": 1.21, "Al169": 1.4, "In20": 1.24, "O117": -1.06}}}, "ends_in_HSE06": {"start": [{"atom": "H274", "bonds_angstrom": {"Al169": 1.732, "In20": 2.012}, "bond_angles_degrees": [134.0]}, {"atom": "H275", "bonds_angstrom": {"O117": 0.984}}, {"atom": "Al189", "bonds_angstrom": {"O67": 1.743, "O205": 1.764, "O117": 1.813, "O235": 1.821}, "bond_angles_degrees": [82.6, 92.7, 105.9, 111.2, 129.6, 134.9]}, {"atom": "Al169", "bonds_angstrom": {"O100": 1.71, "H274": 1.732, "O129": 1.811, "O198": 1.816}, "bond_angles_degrees": [88.9, 98.1, 98.2, 102.9, 130.3, 145.4]}, {"atom": "In20", "bonds_angstrom": {"H274": 2.012, "O139": 2.176, "O226": 2.192, "O135": 2.235, "O240": 2.319, "O120": 2.365}}, {"atom": "O117", "bonds_angstrom": {"H275": 0.984, "Al189": 1.813, "Al184": 1.935}, "bond_angles_degrees": [96.1, 111.9, 131.4]}], "end": [{"atom": "H274", "bonds_angstrom": {"H275": 0.765}}, {"atom": "H275", "bonds_angstrom": {"H274": 0.765}}, {"atom": "Al189", "bonds_angstrom": {"O67": 1.733, "O117": 1.747, "O205": 1.771, "O235": 1.869}, "bond_angles_degrees": [85.2, 90.2, 107.6, 108.6, 131.4, 136.6]}, {"atom": "Al169", "bonds_angstrom": {"O100": 1.712, "O198": 1.815, "O129": 1.833, "O266": 1.918}, "bond_angles_degrees": [82.5, 95.9, 98.9, 117.1, 127.2, 134.2]}, {"atom": "In20", "bonds_angstrom": {"O226": 2.137, "O139": 2.172, "O135": 2.205, "O240": 2.266, "O120": 2.348}}, {"atom": "O117", "bonds_angstrom": {"Al189": 1.747, "Al184": 1.843, "Zn39": 1.952}, "bond_angles_degrees": [99.1, 104.0, 151.0]}]}, "near_atoms_in_HSE06_angstrom": {"start": {"H275": [0.29, 1.11, 0.18], "H274": [-0.74, -0.57, -0.26], "O117": [1.21, 0.75, 0.22], "In20": [-2.03, 0.33, 1.0], "Al189": [1.83, -0.91, 0.58], "O240": [-0.89, 2.27, 0.44], "O198": [1.07, -0.52, -2.24], "Al184": [2.13, 0.96, -1.47], "Zn39": [1.03, 2.98, 1.1], "O107": [0.87, 2.13, -1.96], "O205": [1.67, -2.49, -0.19], "Al169": [-0.7, -0.81, -1.97], "O135": [-3.02, 0.45, -1.0], "O139": [-1.04, 1.02, 2.81], "O120": [-1.59, -1.55, 2.37], "O67": [1.84, -1.05, 2.31], "O129": [-2.0, -2.07, -1.79], "O235": [3.16, -0.4, -0.55], "Al165": [-0.54, 1.9, -3.05], "O100": [-1.3, 0.16, -3.24], "Zn44": [-0.79, -3.23, 1.77], "Al152": [-3.51, -1.21, -1.19], "O89": [2.55, 2.15, 2.35], "Al170": [3.07, -2.31, -1.36], "O217": [3.3, 2.43, -0.87], "O113": [-3.91, -1.52, 0.53], "In17": [-1.71, 2.96, 2.42], "Zn50": [3.04, 0.3, 3.01], "O226": [-3.49, 1.81, 1.71], "Zn43": [3.87, 1.65, 0.77], "Al195": [1.99, -1.0, -3.69], "O266": [1.02, -2.37, -4.23], "O75": [0.29, 3.73, 2.83], "O224": [0.74, -2.15, 4.96], "O201": [-0.04, 3.77, -3.58], "Ga6": [-0.92, 4.56, 5.03], "Zn42": [-0.06, -3.85, 6.23], "O90": [-0.65, 1.65, 7.99], "Zn64": [-2.27, 0.13, 9.33]}, "top, those over 0.1 Å from the start": {"H275": [0.0, 0.0, 0.0], "H274": [-0.66, -0.55, -0.06], "O117": [1.3, 0.62, 0.14], "In20": [-1.99, 0.43, 1.04], "Al189": [2.07, -0.92, 0.52], "O240": [-0.96, 2.34, 0.49], "O198": [1.15, -0.51, -2.32], "Zn39": [1.02, 2.5, 0.78], "O205": [1.76, -2.47, -0.27], "Al169": [-0.39, -1.35, -2.77], "O139": [-0.85, 1.13, 2.85], "O120": [-1.66, -1.44, 2.35], "O67": [2.08, -1.11, 2.23], "O129": [-1.78, -2.1, -1.85], "O235": [3.34, -0.47, -0.72], "Al165": [-0.53, 1.68, -2.99], "O100": [-1.26, -0.01, -3.38], "Al152": [-3.33, -1.23, -1.23], "O89": [2.45, 2.13, 2.33], "Al170": [3.15, -2.34, -1.43], "O113": [-3.85, -1.62, 0.46], "Zn43": [3.96, 1.65, 0.71], "Al195": [2.12, -0.98, -3.72], "O266": [0.79, -2.25, -4.02], "O75": [0.09, 3.89, 3.28], "O224": [0.79, -1.9, 4.83], "O201": [0.02, 3.86, -3.57], "Ga6": [-0.86, 4.53, 4.94], "Zn42": [-0.13, -4.07, 6.43], "O90": [-0.75, 1.47, 8.09], "Zn64": [-2.2, 0.18, 9.22]}, "end, those over 0.1 Å from the start": {"H275": [-0.22, -0.34, -0.04], "H274": [-0.65, -0.97, -0.02], "O117": [1.46, 0.7, 0.17], "In20": [-2.13, 0.4, 1.07], "Al189": [2.08, -0.89, 0.53], "O240": [-1.0, 2.27, 0.47], "O198": [1.17, -0.51, -2.32], "Zn39": [0.96, 2.5, 0.73], "O205": [1.8, -2.46, -0.24], "Al169": [-0.36, -1.36, -2.79], "O135": [-2.91, 0.44, -0.99], "O67": [2.03, -1.11, 2.25], "O129": [-1.75, -2.1, -1.85], "O235": [3.39, -0.49, -0.75], "Al165": [-0.51, 1.66, -2.98], "O100": [-1.24, -0.02, -3.38], "Al152": [-3.31, -1.22, -1.26], "Al170": [3.19, -2.33, -1.42], "O217": [3.38, 2.38, -0.94], "O113": [-3.8, -1.51, 0.47], "Al195": [2.15, -0.98, -3.71], "O266": [0.81, -2.25, -4.02], "O75": [0.08, 3.87, 3.24], "O224": [0.76, -1.99, 4.87], "O201": [0.05, 3.88, -3.57], "Ga6": [-0.87, 4.51, 4.9], "Zn42": [-0.14, -4.03, 6.36], "O90": [-0.77, 1.52, 8.08], "Zn64": [-2.21, 0.17, 9.25]}}, "other_routes_in_r²SCAN": ["Its top lies 0.21 eV over the given one's."], "run_times": ["r²SCAN relaxation in our DFT code (273 atoms): 41 s on 16 vCPUs (AMD EPYC).", "r²SCAN single point with a search for lower states in our DFT code, 4 runs (273 to 274 atoms): 145 to 188 s each on 16 vCPUs (AMD EPYC).", "sketches of the reaction's routes from a model of springs: 5 s on 2 vCPUs (AMD EPYC).", "searches for saddles and their ends with a learned potential, and not DFT (274 atoms): 58 s on one shared H100.", "r²SCAN single point in our DFT code, 4 runs (274 atoms): 50 to 82 s each on 16 vCPUs (Intel Xeon).", "r²SCAN relaxation of a reaction's end in our DFT code, 8 runs (274 atoms): 114 to 206 s each on 16 vCPUs (AMD EPYC, Intel Xeon).", "r²SCAN elastic band in our DFT code, 2 runs (274 atoms): 1,277 to 2,308 s each on 16 vCPUs (Intel Xeon).", "HSE06 relaxation in our DFT code (273 atoms): 400 s on 16 vCPUs (AMD EPYC).", "HSE06 single point with a search for lower states in our DFT code (273 atoms): 607 s on 32 vCPUs (AMD EPYC).", "HSE06 relaxation of a reaction's end in our DFT code, 2 runs (274 atoms): 22 s each on one H200.", "HSE06 elastic band in our DFT code (274 atoms): 103 s on one H200.", "HSE06 single point with a search for lower states in our DFT code, 3 runs (274 atoms): 40 to 44 s each on one H200.", "HISS single point with a search for lower states in our DFT code, 3 runs (274 atoms): 54 to 108 s each on one H200.", "HISS single point with a search for lower states in our DFT code (273 atoms): 625 s on 32 vCPUs (AMD EPYC).", "r²SCAN displacements of hydrogen in our DFT code, 3 runs (274 atoms): 285 to 464 s each on 16 vCPUs (AMD EPYC)."]}